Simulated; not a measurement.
{"formula": "Hg3Nb2(SO4)F10", "space_group": "Fdd2", "property": "electric field gradients and quadrupole couplings", "method": {"name": "r²SCAN+rVV10", "program": "dft", "known_error": "These runs use's own PAW data, which differ from the ground state's."}, "notes": ["The gradients are for atoms at rest. Vzz is the tensor's principal value of largest size. A coupling is the size of eQVzz/h, for the isotope's tabulated quadrupole moment Q (Stone, IAEA, INDC(NDS)-0833, 2021). A site's number counts its element's sites in the structure's order.", "Spin–orbit coupling is left out, which can move the gradients at and beside Hg. In our tests it moved some heavy elements' by next to nothing, and Bi's in Bi₂Se₃ by over half.", "The remaining notes are on the crystal's structure and ground state.", "The gap of a halide in r²SCAN+rVV10 is typically 25 to 35% too narrow, by our tests."], "structure": {"cell": {"a": 15.738, "b": 17.986, "c": 8.795}, "sites": [["Hg", "8a", 0, 0, 0], ["Hg", "16b", 0.1141, 0.1005, 0.961], ["Nb", "16b", 0.0572, 0.3051, 0.73], ["S", "8a", 0, 0, 0.5861], ["O", "16b", 0.041, 0.4445, 0.182], ["O", "16b", 0.0628, 0.0366, 0.4827], ["F", "16b", 0.0442, 0.1998, 0.7339], ["F", "16b", 0.0613, 0.1847, 0.2284], ["F", "16b", 0.064, 0.3047, 0.9458], ["F", "16b", 0.0665, 0.3076, 0.5165], ["F", "16b", 0.0742, 0.409, 0.7352]], "relaxed_in": "r²SCAN+rVV10", "starting_structure": "a calculated one from the Materials Project"}, "values": {"sites": {"Hg1": {"Vzz_1e21_V_per_m2": -68.7, "asymmetry": 0.07, "Vzz_axis": "towards a neighbouring Hg", "isotope": "201Hg", "quadrupole_coupling_size_MHz": 643, "highest_NQR_line_MHz": 322}, "Hg2": {"Vzz_1e21_V_per_m2": -30.2, "asymmetry": 0.11, "Vzz_axis": "towards a neighbouring O", "isotope": "201Hg", "quadrupole_coupling_size_MHz": 282, "highest_NQR_line_MHz": 142}, "Nb": {"Vzz_1e21_V_per_m2": 8.25, "asymmetry": 0.17, "isotope": "93Nb", "quadrupole_coupling_size_MHz": 63.8, "highest_NQR_line_MHz": 10.6}, "S": {"Vzz_1e21_V_per_m2": -2.45, "asymmetry": 0.13, "isotope": "33S", "quadrupole_coupling_size_MHz": 4.12, "highest_NQR_line_MHz": 2.07}, "O1": {"Vzz_1e21_V_per_m2": 14.1, "asymmetry": 0.12, "isotope": "17O", "quadrupole_coupling_size_MHz": 8.75, "highest_NQR_line_MHz": 2.62}, "O2": {"Vzz_1e21_V_per_m2": 13.8, "asymmetry": 0.11, "isotope": "17O", "quadrupole_coupling_size_MHz": 8.56, "highest_NQR_line_MHz": 2.56}, "F1": {"Vzz_1e21_V_per_m2": 2.84, "asymmetry": 0.58}, "F2": {"Vzz_1e21_V_per_m2": 3.94, "asymmetry": 0.25}, "F3": {"Vzz_1e21_V_per_m2": 3.98, "asymmetry": 0.36}, "F4": {"Vzz_1e21_V_per_m2": 3.12, "asymmetry": 0.49}, "F5": {"Vzz_1e21_V_per_m2": 2.85, "asymmetry": 0.74}}}, "ground_state": {"method": "r²SCAN+rVV10", "program": "dft", "energy_above_hull_meV_per_atom": 0, "magnetic_order": "none"}, "notes_on_the_results": {"notes": ["We haven't compared a gradient at Hg1 and Hg2 with measurement, so the known error doesn't cover it."]}, "run_times": {"this_property": ["r²SCAN+rVV10 single point with electric field gradients (40 atoms, 96 k-points): 78 s on 4 vCPUs (Intel Xeon)."]}}